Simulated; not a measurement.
{"formula": "Li3Mg13", "space_group": "Amm2", "property": "relaxed structure and formation energy", "method": {"name": "r²SCAN", "program": "dft", "known_error": "On alloys and other crystals with few anions or none in our tests, it missed measured formation enthalpies by 0.05 eV per atom and volumes by 1.5% on average. Its competing phases and elements may have used any of our builds. Put on one zero, their energies agreed within 0.13 meV per atom in nine of ten, but about one magnetic run in fifty ended in another state."}, "notes": ["A learned potential took the relaxation's first steps, and DFT finished it. No distortion of lower symmetry was looked for, except any that an order of spins or orbitals brings, so the crystal may be unstable against one.", "The hull is built from a list of measured and predicted phases of these elements, in the same method. Most of those were relaxed by a learned potential and then loosely by DFT, which in a few left the potential's cell as it was.", "The states at the Fermi level are averaged over about 0.1 eV.", "A label such as Li1 counts that element's sites, in the structure's order.", "The formation energy is relative to bcc Li and hcp Mg."], "caution": "Some of these results are doubtful; see the notes after them.", "structure": {"cell": {"a": 6.344, "b": 10.144, "c": 10.917}, "sites": [["Li", "2a", 0, 0, 0], ["Li", "4c", 0.252, 0, 0.2546], ["Mg", "2a", 0, 0, 0.4993], ["Mg", "2b", 0.5, 0, 0.0047], ["Mg", "2b", 0.5, 0, 0.5001], ["Mg", "4c", 0.2488, 0, 0.7509], ["Mg", "4d", 0, 0.2439, 0.1701], ["Mg", "4e", 0.5, 0.2465, 0.1717], ["Mg", "8f", 0.2485, 0.2495, 0.9198]], "relaxed_in": "r²SCAN", "before_relaxation": {"source": "a calculated one from the Alexandria database", "space_group": "Amm2", "cell": {"a": 6.682, "b": 10.218, "c": 10.273}, "sites": [["Li", "2a", 0, 0, 0], ["Li", "4c", 0.2467, 0, 0.2418], ["Mg", "2a", 0, 0, 0.4859], ["Mg", "2b", 0.5, 0, 0.0053], ["Mg", "2b", 0.5, 0, 0.4867], ["Mg", "4c", 0.2479, 0, 0.7484], ["Mg", "4d", 0, 0.2407, 0.247], ["Mg", "4e", 0.5, 0.2401, 0.2468], ["Mg", "8f", 0.2457, 0.2455, 0.9968]]}}, "values": {"formation_energy_eV_per_atom": -0.023, "energy_above_hull_meV_per_atom": 8, "cohesive_energy_eV_per_atom": 1.71, "band_gap_eV": 0.0, "states_at_fermi_level_per_eV_per_atom": 0.34, "unenhanced_sommerfeld_coefficient_mJ_per_K2_per_mol_of_atoms": 0.8, "density_g_per_cm3": 1.59, "volume_Å3_per_atom": 21.95, "magnetic_order": "none", "dimensions_of_bonding": 3, "is_polar": true, "nearest_neighbours_Å": {"Li–Mg": 3.09, "Mg–Mg": 3.09}, "neighbours": {"Li1": "10 Mg at 3.09 to 3.17 Å and 2 Li at 3.21 Å [anticuboctahedron]", "Li2": "9 Mg at 3.09 to 3.15 Å and 3 Li (1 at 3.15, 1 at 3.20 and 1 at 3.21 Å) [anticuboctahedron]", "Mg1, Mg3 and Mg6": "2 Li at 3.09 to 3.11 Å and 10 Mg at 3.09 to 3.20 Å [anticuboctahedron]", "Mg2": "8 Mg (2 at 3.09, 4 at 3.13 and 2 at 3.20 Å) and 4 Li (2 at 3.15 and 2 at 3.17 Å) [anticuboctahedron]", "Mg4": "11 Mg at 3.13 to 3.20 Å and 1 Li at 3.14 Å [anticuboctahedron]", "Mg5": "3 Li at 3.09 Å and 9 Mg (4 at 3.15, 4 at 3.17 and 1 at 3.20 Å) [anticuboctahedron]", "Mg7": "2 Li at 3.11 and 3.12 Å and 10 Mg at 3.11 to 3.19 Å [anticuboctahedron]"}, "lowest_mixture_of_other_formulas": [{"formula": "LiMg2", "space_group": "I4/mmm", "share_of_atoms": 0.562, "formation_energy_eV_per_atom": -0.056, "structure_is_from": "the Materials Project"}, {"formula": "Mg", "share_of_atoms": 0.438}], "energy_above_that_mixture_meV_per_atom": 8}, "notes_on_the_results": {"notes": ["The crystal's relaxation moved far from the starting structure.", "Another structure of this formula, one from Alexandria in space group Amm2 too but with its atoms arranged differently, lies 6 meV per atom above the crystal.", "No moments survive from a start with parallel spins."]}, "run_times": {"relaxation_and_ground_state": ["The learned potential PET-MAD, first guess at the structure, which DFT may not use (16 atoms): 20 s on 4 vCPUs (AMD EPYC).", "r²SCAN single point, 2 runs (16 atoms): 21 s (96 k-points, light settings) and 25 s (32 k-points, spin-polarised) on 4 vCPUs (Intel Xeon).", "r²SCAN single point, 2 runs (16 atoms): 16 s (250 k-points) and 17 s (96 k-points, spin-polarised, light settings) on 16 vCPUs (Intel Xeon).", "r²SCAN relaxation, 3 runs (16 atoms): from 18 s (120 k-points, 4 steps) to 40 s (108 k-points, 11 steps) on 16 vCPUs (Intel Xeon), summing to 85 s.", "r²SCAN single point with band energies (16 atoms, 128 k-points, bands at 134 k-points): 16 s on 16 vCPUs (Intel Xeon).", "Together these used 40 vCPU-minutes."]}}